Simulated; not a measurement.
{"formula": "FeAsSe", "space_group": "P2_1", "property": "effective masses", "method": {"name": "r²SCAN without spin–orbit coupling or phonons, as the bare bands' conductivity masses, averaged over each edge's carriers at 300 K", "program": "The DFT code and BoltzTraP2 26.3.1", "known_error": "We have no test on bands as narrow as its electrons' and holes', whose masses depend strongly on the functional, and whose real carriers often hop as small polarons."}, "notes": ["A carrier's mass is the harmonic mean over directions.", "The distance to the next band is the least at one k-point, among the states within 0.1 eV of the edge.", "Coordinates of k are in the reciprocal axes of the conventional cell."], "caution": "Some of these results are doubtful; see the notes after them.", "structure": {"cell": {"a": 5.914, "b": 5.842, "c": 5.967, "beta": 113.57}, "sites": [["Fe", "2a", 0.2234, 0, 0.4619], ["Fe", "2a", 0.2267, 0.4971, 0.9604], ["As", "2a", 0.1516, 0.1418, 0.0797], ["As", "2a", 0.3518, 0.6364, 0.3767], ["Se", "2a", 0.157, 0.3691, 0.5752], ["Se", "2a", 0.3497, 0.874, 0.8803]], "relaxed_in": "r²SCAN", "starting_structure": "a calculated one from the Open Quantum Materials Database"}, "values": {"electron_mass_mₑ": 3.9, "electron_masses_by_direction_mₑ": {"at 13° from a": 3.4, "at 13° from the normal to the ab plane": 4.0, "along b": 4.5}, "electron_density_of_states_mass_mₑ": 4.8, "effective_density_of_conduction_states_at_300_K_per_cm3": 2.6e+20, "conduction_bottom_at": "Γ", "distance_to_the_next_conduction_band_eV": 0.0, "hole_mass_mₑ": 3.3, "hole_masses_by_direction_mₑ": {"at 14° from a": 2.2, "along b": 3.1, "at 14° from the normal to the ab plane": 7.2}, "hole_density_of_states_mass_mₑ": 4.1, "effective_density_of_valence_states_at_300_K_per_cm3": 2.1e+20, "valence_top_at": "zone-boundary point k = (0.5, 0, 0)", "distance_to_the_next_valence_band_eV": 0.0}, "ground_state": {"method": "r²SCAN", "program": "dft", "energy_above_hull_meV_per_atom": 62, "magnetic_order": "none"}, "notes_on_the_results": {"notes": ["HSE06 puts the conduction bottom near k = (0, 0.12, 0.25), so the electrons' masses may differ from these.", "HSE06 puts the valence top near k = (0.46, 0, −0.22), so the holes' masses may differ from these.", "The gap of these bands, 0.79 eV, is well under HSE06's with spin–orbit coupling, 1.63, but HSE06 can overstate the gaps of such compounds, so either may be the nearer.", "The remaining notes are on the crystal's structure and ground state.", "At its size, the gap in r²SCAN is typically 20 to 40% too narrow, by our tests, and can be under half the real one."]}, "run_times": {"this_property": ["r²SCAN single point with band energies, 5 runs (12 atoms, 128 k-points): from 15 s (bands at 90 k-points) to 44 s (bands at 320 k-points) on 16 vCPUs (AMD EPYC), summing to 2.6 min.", "BoltzTraP2, band interpolation and Boltzmann transport (12 atoms, 8 bands, 603 irreducible k-points): 7 s on 4 vCPUs (AMD EPYC).", "Together these used 42 vCPU-minutes."]}}